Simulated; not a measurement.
{"formula": "HgC3NH4Br2", "space_group": "P-1", "property": "band gap", "method": {"name": "HSE06, without phonons or spin–orbit coupling, but for the values that name the coupling", "program": "dft", "known_error": ""}, "notes": ["The change that spin–orbit coupling makes to the gap is from HSE06 made self-consistent with it.", "Coordinates of k are in the reciprocal axes of the conventional cell."], "structure": {"cell": {"a": 3.994, "b": 9.102, "c": 9.889, "alpha": 100.59, "beta": 98.22, "gamma": 108.29}, "sites": [["N", "2i", -0.0519, 0.1078, 0.1049], ["H", "2i", 0.0228, 0.8977, 0.3159], ["H", "2i", 0.0634, 0.2667, 0.979], ["H", "2i", 0.4202, 0.2024, 0.7817], ["H", "2i", 0.2831, -0.002, 0.6914], ["Hg", "2i", 0.1205, 0.3577, 0.3082], ["C", "2i", 0.09, 0.0396, 0.8803], ["C", "2i", 0.0348, 0.1464, 0.9878], ["C", "2i", 0.1991, 0.0875, 0.7523], ["Br", "2i", 0.2244, 0.5124, 0.8313], ["Br", "2i", 0.4802, 0.727, 0.5251]], "relaxed_in": "r²SCAN+rVV10", "starting_structure": "a measured one from the Crystallography Open Database"}, "values": {"band_gap_eV": 3.7, "gap_type": "indirect", "valence_top_at": "zone-boundary point k = (0, 0.5, −0.5)", "conduction_bottom_at": "Γ", "least_direct_gap_eV": 3.78, "least_direct_gap_at": "zone-boundary point k = (0, 0.5, −0.5)", "band_gap_with_spin_orbit_eV": 3.66, "least_direct_gap_with_spin_orbit_eV": 3.73}, "ground_state": {"method": "r²SCAN+rVV10", "program": "dft", "energy_above_hull_meV_per_atom": 213, "band_gap_eV": 2.86, "band_gap_with_spin_orbit_eV": 2.81, "magnetic_order": "none"}, "run_times": {"this_property": ["HSE06 single point with band energies (22 atoms, 30 k-points, bands at 7 k-points): 21 s on 16 vCPUs (AMD EPYC).", "HSE06 single point (22 atoms, 12 k-points): 13 s on 16 vCPUs (AMD EPYC).", "HSE06+SOC single point (22 atoms, 12 k-points): 89 s on 16 vCPUs (AMD EPYC).", "Together these used 33 vCPU-minutes."]}}